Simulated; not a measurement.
{"formula": "Rb3Ce3ZrSe8", "space_group": "R-3m", "property": "band gap", "method": {"name": "HSE06, without phonons or spin–orbit coupling", "program": "dft", "known_error": "We have no test on such magnets, and in our tests on 44 magnetic insulators of 3d metals HSE06 missed the measured gap by 0.7 eV on average."}, "notes": ["The least direct gap is taken within one spin.", "The remaining notes are on the crystal's structure and ground state.", "r²SCAN leaves the 4f electron of trivalent Ce at the Fermi level, which can make an insulator a metal. A partly filled 4f shell has several states in r²SCAN, and a calculation can end in one that is up to 0.1 eV per atom above the lowest.", "r²SCAN+rVV10 can choose the wrong magnetic order, or give one to a crystal that really has none."], "caution": "The crystal's structure or ground state is in some doubt; see the notes after the results.", "structure": {"cell": {"a": 8.526, "c": 24.064}, "sites": [["Rb", "9d", 0.5, 0, 0.5], ["Ce", "9e", 0.5, 0, 0], ["Zr", "3a", 0, 0, 0], ["Se", "6c", 0, 0, 0.2652], ["Se", "18h", 0.1538, 0.8462, 0.0636]], "relaxed_in": "r²SCAN+rVV10", "starting_structure": "a calculated one from the Alexandria database"}, "values": {"band_gap_eV": 2.42, "gap_type": "between opposite spins", "valence_top_at": "Γ", "conduction_bottom_at": "Γ", "least_direct_gap_eV": 2.45, "least_direct_gap_at": "Γ"}, "ground_state": {"method": "r²SCAN+rVV10", "program": "dft", "energy_above_hull_meV_per_atom": 19, "band_gap_eV": 0.54, "magnetic_order": "ferromagnetic", "kind_of_order_is_decided_in_this_method": false}, "notes_on_the_results": {"notes": ["The valence top is in the minority spin, and the conduction bottom in the other.", "The remaining notes are on the crystal's structure and ground state.", "The magnetic order is undecided, since the states that were compared may fill their orbitals differently."]}, "run_times": {"this_property": ["HSE06 single point with band energies (15 atoms, 16 k-points, bands at 2 k-points, spin-polarised): 4.9 min on 16 vCPUs (Intel Xeon)."]}}